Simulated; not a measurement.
{"formula": "V7Os", "space_group": "I4/mmm", "property": "relaxed structure and formation energy", "method": {"name": "r²SCAN", "program": "dft", "known_error": "On magnetic metals in our tests, it missed measured formation enthalpies by 0.08 eV per atom and volumes by 2% on average. Its competing phases and elements may have used any of our builds. Put on one zero, their energies agreed within 0.13 meV per atom in nine of ten, but about one magnetic run in fifty ended in another state."}, "notes": ["A learned potential took the relaxation's first steps, and DFT finished it. No distortion of lower symmetry was looked for, except any that an order of spins or orbitals brings, so the crystal may be unstable against one.", "The values with spin–orbit coupling rest on a further run, with no atom moved and the spins started along c. All the others leave it out.", "The hull is built from a list of measured and predicted phases of these elements, in the same method. Most of those were relaxed by a learned potential and then loosely by DFT, which in a few left the potential's cell as it was.", "In our tests the cohesive energies of 22 transition metals missed by 0.4 eV per atom on average, and a compound carries its elements' errors in proportion.", "The states at the Fermi level are averaged over about 0.1 eV.", "A label such as V1 counts that element's sites, in the structure's order.", "The formation energy is relative to bcc V and hcp Os.", "Our list of phases has no other structure of this formula, so none was compared."], "caution": "Some of these results are doubtful; see the notes after them.", "structure": {"cell": {"a": 4.219, "c": 11.898}, "sites": [["V", "2a", 0, 0, 0], ["V", "4e", 0, 0, 0.2462], ["V", "8g", 0, 0.5, 0.1251], ["Os", "2b", 0, 0, 0.5]], "relaxed_in": "r²SCAN", "before_relaxation": {"source": "a calculated one from the Alexandria database", "space_group": "I4/mmm", "cell": {"a": 4.239, "c": 11.979}, "sites": [["V", "2a", 0, 0, 0], ["V", "4e", 0, 0, 0.2464], ["V", "8g", 0, 0.5, 0.1252], ["Os", "2b", 0, 0, 0.5]]}}, "values": {"formation_energy_eV_per_atom": -0.232, "energy_above_hull_meV_per_atom": 0, "cohesive_energy_eV_per_atom": 5.33, "band_gap_eV": 0.0, "states_at_fermi_level_per_eV_per_atom": 1.02, "unenhanced_sommerfeld_coefficient_mJ_per_K2_per_mol_of_atoms": 2.41, "density_g_per_cm3": 8.58, "volume_Å3_per_atom": 13.24, "magnetic_order": "antiferromagnetic", "kind_of_order_is_decided_in_this_method": false, "net_moment_μB_per_formula_unit": 0.0, "formation_energy_with_spin_orbit_eV_per_atom": -0.232, "band_gap_with_spin_orbit_eV": 0.0, "states_at_fermi_level_with_spin_orbit_per_eV_per_atom": 1.03, "dimensions_of_bonding": 3, "is_polar": false, "nearest_neighbours_Å": {"V–V": 2.55, "V–Os": 2.58}, "neighbours": {"V1": "10 V (8 at 2.58 and 2 at 2.93 Å) and 4 Os at 2.98 Å", "V2": "13 V (8 at 2.55 to 2.61 and 5 at 2.93 to 2.98 Å) and 1 Os at 3.02 Å", "V3": "12 V (6 at 2.55 to 2.61 and 6 at 2.97 to 2.98 Å) and 2 Os at 2.58 Å", "Os": "14 V (8 at 2.58, 4 at 2.98 and 2 at 3.02 Å)"}, "lowest_mixture_of_other_formulas": [{"formula": "V11Os", "space_group": "Immm", "share_of_atoms": 0.643, "formation_energy_eV_per_atom": -0.153, "structure_is_by_analogy": true}, {"formula": "V4Os", "space_group": "R-3m", "share_of_atoms": 0.357, "formation_energy_eV_per_atom": -0.362, "structure_is_from": "Alexandria"}], "energy_above_that_mixture_meV_per_atom": -4}, "notes_on_the_results": {"notes": ["The relaxed crystal is itself among the listed phases, one from Alexandria.", "The magnetic order is undecided, since the lowest states are too close to rank with confidence. DFT often gives a metal weak moments that the real one lacks, so this one's may not be real."]}, "run_times": {"relaxation_and_ground_state": ["The learned potential PET-OMat, first guess at the structure, which DFT may not use (8 atoms): 10 s on 4 vCPUs (Intel Xeon).", "r²SCAN single point, 20 runs: from 4 s (8 atoms, 288 k-points, light settings) to 81 s (16 atoms, 144 k-points, spin-polarised, light settings) on 4 vCPUs, summing to 10 min.", "r²SCAN single point, 2 runs (8 atoms, 864 k-points, spin-polarised): 27 to 30 s each on 16 vCPUs (Intel Xeon).", "r²SCAN relaxation, 2 runs (8 atoms, 5 steps): 25 s (864 k-points) and 48 s (400 k-points, spin-polarised) on 4 vCPUs (Intel Xeon).", "r²SCAN relaxation, 2 runs: 10 s (8 atoms, 864 k-points, 6 steps) and 21 s (16 atoms, 432 k-points, spin-polarised, 4 steps) on 16 vCPUs (AMD EPYC).", "r²SCAN relaxation (8 atoms, 400 k-points, spin-polarised, 4 steps): 3 s on one H100 GPU.", "r²SCAN single point with band energies (16 atoms, 432 k-points, bands at 121 k-points, spin-polarised): 4 s on one H100 GPU.", "r²SCAN single point with density of states (16 atoms, 147 k-points, 1,176-point k-mesh for the density of states, spin-polarised): 20 s on 16 vCPUs (AMD EPYC).", "r²SCAN+SOC single point with density of states (16 atoms, 147 k-points, 1,176-point k-mesh for the density of states): 92 s on 16 vCPUs (Intel Xeon).", "Together these used 99 vCPU-minutes and 7 s of an H100."]}}